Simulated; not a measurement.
{"formula": "Sr2Pd6BP", "space_group": "R-3m", "property": "electric field gradients and quadrupole couplings", "method": {"name": "r²SCAN", "program": "dft", "known_error": "In our tests on 74 crystals, 83 quadrupole couplings of various elements lay typically 10% from the measured ones, and within 25% four times in five, though small ones can be far off."}, "notes": ["The gradients are for atoms at rest. Vzz is the tensor's principal value of largest size. A coupling is the size of eQVzz/h, for the isotope's tabulated quadrupole moment Q (Stone, IAEA, INDC(NDS)-0833, 2021)."], "caution": "Some of these results are doubtful; see the notes after them.", "values": {"sites": {"Sr": {"Vzz_1e21_V_per_m2": -0.51, "asymmetry": 0.0, "isotope": "87Sr", "quadrupole_coupling_size_MHz": 3.76, "highest_NQR_line_MHz": 0.626}, "Pd": {"Vzz_1e21_V_per_m2": null}, "B": {"Vzz_1e21_V_per_m2": 0.28, "asymmetry": 0.0, "Vzz_axis": "along c", "isotope": "11B", "quadrupole_coupling_size_MHz": 0.277, "highest_NQR_line_MHz": 0.139}, "P": {"Vzz_1e21_V_per_m2": -3.42, "asymmetry": 0.0}}}, "structure": {"cell": {"a": 5.955, "c": 17.533}, "sites": [["Sr", "6c", 0, 0, 0.223], ["Pd", "18h", 0.1568, 0.8432, 0.605], ["B", "3a", 0, 0, 0], ["P", "3b", 0, 0, 0.5]], "relaxed_in": "r²SCAN", "starting_structure": "a calculated one from the Alexandria database"}, "ground_state": {"method": "r²SCAN", "program": "dft", "energy_above_hull_meV_per_atom": 42, "magnetic_order": "none"}, "notes_on_the_results": {"notes": ["In 10²¹ V/m², Vzz comes out as −7.41 (asymmetry 0.25) at Pd. That isn't given as a value, since it's what is left of large parts that cancel, on which our codes have disagreed.", "By Löwdin's projections, B's p orbital along the axis of Vzz holds 0.86 electrons, and the two across it 0.88 each on average. These counts move charge from anions to cations, so they compare only between sites with like neighbours, and to about 0.03 electron. In our tests an imbalance of under 0.2 electron followed the gradient poorly.", "At Sr and P, a coarser mesh of k-points may change the gradient by up to a quarter, or by 0.04 × 10²¹ V/m² where it is small."]}, "run_times": {"this_property": ["r²SCAN single point with electric field gradients, 2 runs (10 atoms): 10 s (11×11×11 k-mesh) and 17 s (2,646 k-points) on 16 vCPUs (AMD EPYC).", "r²SCAN single point (10 atoms, 675 k-points): 27 s on 4 vCPUs (AMD EPYC).", "Together these used 9.0 vCPU-minutes."]}}